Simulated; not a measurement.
{"formula": "Rb2CaThO4", "space_group": "P2/m", "property": "effective masses", "method": {"name": "r²SCAN without spin–orbit coupling or phonons, as the bare bands' conductivity masses, averaged over each edge's carriers at 300 K", "program": "The DFT code and BoltzTraP2 26.3.1", "known_error": "We have no test on the bands of thorium, whose masses depend strongly on the functional."}, "notes": ["A carrier's mass is the harmonic mean over directions.", "The distance to the next band is the least at one k-point, among the states within 0.1 eV of the edge.", "In reality an actinide's 5f bands are much changed by spin–orbit coupling and by correlation, which are left out, so the figures for any edge that is made of them are only a rough guide.", "Coordinates of k are in the reciprocal axes of the conventional cell.", "The remaining notes are on the crystal's structure and ground state.", "The gap in r²SCAN is typically 20 to 30% too narrow, by our tests.", "With spin–orbit coupling a gap in r²SCAN is usually too narrow, so it needn't be nearer the real one than the gap without."], "structure": {"cell": {"a": 6.174, "b": 3.662, "c": 6.846, "beta": 107.6}, "sites": [["Rb", "1a", 0, 0, 0], ["Rb", "1e", 0.5, 0.5, 0], ["Ca", "1f", 0, 0.5, 0.5], ["Th", "1g", 0.5, 0, 0.5], ["O", "2m", 0.2422, 0, 0.6782], ["O", "2n", 0.2836, 0.5, 0.3184]], "relaxed_in": "r²SCAN", "starting_structure": "a calculated one from the Alexandria database"}, "values": {"electron_mass_mₑ": 0.69, "electron_masses_by_direction_mₑ": {"at 3° from [101]": 0.54, "along b": 0.57, "at 3° from [10−1]": 1.3}, "electron_density_of_states_mass_mₑ": 0.73, "effective_density_of_conduction_states_at_300_K_per_cm3": 1.6e+19, "conduction_bottom_at": "Γ", "distance_to_the_next_conduction_band_eV": 0.16, "hole_mass_mₑ": 1.8, "hole_masses_by_direction_mₑ": {"at 8° from [10−1]": 0.82, "along b": 4.2, "at 2° from [101]": 5.1}, "hole_density_of_states_mass_mₑ": 2.3, "effective_density_of_valence_states_at_300_K_per_cm3": 8.9e+19, "valence_top_at": "zone-boundary point k = (0.5, 0.5, −0.5)", "distance_to_the_next_valence_band_eV": 0.4}, "ground_state": {"method": "r²SCAN", "program": "dft", "energy_above_hull_meV_per_atom": 22, "magnetic_order": "none"}, "run_times": {"this_property": ["r²SCAN single point with band energies (8 atoms, 60 k-points, bands at 100 k-points): 12 s on 4 vCPUs (Intel Xeon).", "r²SCAN single point with band energies, 4 runs (8 atoms, 60 k-points): from 7 s (bands at 282 k-points) to 9 s (bands at 320 k-points) on 16 vCPUs (Intel Xeon), summing to 31 s.", "BoltzTraP2, band interpolation and Boltzmann transport (8 atoms, 4 bands, 617 irreducible k-points): 7 s on 4 vCPUs (AMD EPYC).", "Together these used 9.5 vCPU-minutes."]}}